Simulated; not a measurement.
{"formula": "Ba8Rh3Au2", "space_group": "C2/m", "property": "electric field gradients and quadrupole couplings", "method": {"name": "r²SCAN", "program": "dft", "known_error": "These runs use the DFT code's usual PAW data, as the ground state did."}, "notes": ["The gradients are for atoms at rest. Vzz is the tensor's principal value of largest size. A coupling is the size of eQVzz/h, for the isotope's tabulated quadrupole moment Q (Stone, IAEA, INDC(NDS)-0833, 2021). A site's number counts its element's sites in the structure's order.", "Spin–orbit coupling is left out, which can move the gradients at and beside Au. In our tests it moved some heavy elements' by next to nothing, and Bi's in Bi₂Se₃ by over half.", "The gradients are those of the magnetic state, whose order, uneven filling of the orbitals or slight distortion can give a site a gradient or an asymmetry that the structure's symmetry forbids. Where it makes a site's atoms differ, the largest is given. An NQR line leaves out the hyperfine field of that order, which would split it.", "The remaining notes are on the crystal's structure and ground state.", "r²SCAN can give a metal moments that are too large, or that the real one lacks, and can choose the wrong order."], "caution": "The crystal's structure or ground state is in some doubt; see the notes after the results.", "structure": {"cell": {"a": 15.029, "b": 9.117, "c": 7.709, "beta": 90.58}, "sites": [["Ba", "4i", 0.1091, 0, 0.3287], ["Ba", "4i", 0.3886, 0, 0.6474], ["Ba", "8j", 0.1157, 0.2394, 0.8308], ["Rh", "2a", 0, 0, 0], ["Rh", "4h", 0, 0.2613, 0.5], ["Au", "4i", 0.2565, 0, 0.999]], "relaxed_in": "r²SCAN", "starting_structure": "a calculated one from the Alexandria database"}, "values": {"sites": {"Ba1": {"Vzz_1e21_V_per_m2": 4.86, "asymmetry": 0.22, "isotope": "137Ba", "quadrupole_coupling_size_MHz": 27.7, "highest_NQR_line_MHz": 14.0}, "Ba2": {"Vzz_1e21_V_per_m2": 4.5, "asymmetry": 0.53, "isotope": "137Ba", "quadrupole_coupling_size_MHz": 25.7, "highest_NQR_line_MHz": 13.4}, "Ba3": {"Vzz_1e21_V_per_m2": 4.83, "asymmetry": 0.4, "isotope": "137Ba", "quadrupole_coupling_size_MHz": 27.5, "highest_NQR_line_MHz": 14.1}, "Rh1": {"Vzz_1e21_V_per_m2": 2.49, "asymmetry": 0.79}, "Rh2": {"Vzz_1e21_V_per_m2": -3.22, "asymmetry": 0.25}, "Au": {"Vzz_1e21_V_per_m2": 5.03, "asymmetry": 0.43, "Vzz_axis": "along b", "isotope": "197Au", "quadrupole_coupling_size_MHz": 66.6, "highest_NQR_line_MHz": 34.3}}}, "ground_state": {"method": "r²SCAN", "program": "dft", "energy_above_hull_meV_per_atom": 33, "magnetic_order": "ferromagnetic", "kind_of_order_is_decided_in_this_method": false}, "notes_on_the_results": {"notes": ["By Löwdin's projections in the DFT code, Au's d orbitals hold 9.74 electrons, and dxy + dx²−y² − (dxz + dyz)/2 − dz² is −0.01, with z along the axis of Vzz. These counts move charge from anions to cations, so they compare only between sites with like neighbours, and to about 0.03 electron. A positive imbalance makes Vzz more positive, but uneven p orbitals, which aren't counted, often outweigh it.", "The gradient at Au is less sure than the known error says. Those of linear gold(I) were 11 to 38% too small, and those of square-planar gold(III) up to 1.9 mm/s off, most of all where the measured one is near zero.", "At Ba1, Ba2, Ba3, Rh1 and Rh2, a coarser mesh of k-points may change the gradient by up to a quarter, or by 0.04 × 10²¹ V/m² where it is small.", "The remaining notes are on the crystal's structure and ground state.", "The magnetic order is undecided, since no order with opposed spins was tried."]}, "run_times": {"this_property": ["r²SCAN single point with electric field gradients (13 atoms, 360 k-points, spin-polarised): 4.0 min on 16 vCPUs (Intel Xeon).", "r²SCAN single point with electric field gradients on a coarser k-mesh as a check (13 atoms, 192 k-points, spin-polarised): 3.5 min on 16 vCPUs (Intel Xeon).", "r²SCAN single point (13 atoms, 192 k-points, spin-polarised): 2.3 min on 16 vCPUs (Intel Xeon).", "Together these used 2.6 vCPU-hours."]}}